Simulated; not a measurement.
{"formula": "CuNbO3", "space_group": "P2_1/c", "property": "lattice thermal conductivity", "of": {"temperature_K": 300}, "method": {"name": "the phonons' Boltzmann equation with three-phonon, four-phonon and isotope scattering, and wave-like tunnelling between branches, on forces from r²SCAN", "program": "The DFT code, phono3py 4.13 and FourPhonon 1.3, with our own scripts for the force constants", "known_error": "In our test of r²SCAN near 300 K on 44 crystals that are bonded in three dimensions, it lay typically 13% above single crystals' measured values and 50% above polycrystals', and one in ten was off by a factor of 2."}, "notes": ["The conductivity is a mean over directions, for the perfect lattice as it is at 0 K, whether or not that survives to this temperature.", "The force constants were fitted to the forces in 70 randomly displaced supercells, with Born charges found by perturbation theory with r²SCAN.", "The strongest bonds set the cubic forces' share, which says little of a loosely held atom.", "The carriers' medians are weighted by the heat that each mode carries, and that of the free path needn't be the product of the other two. These medians follow whichever modes still carry the heat, so more scattering can raise them.", "Branches are counted from the lowest at each wavevector.", "The phonons' mesh has 315 wavevectors, and a listed mode's share of the heat is that of all its equivalent wavevectors together. The modes nearest Γ also stand for the longer waves that the mesh misses, so their shares, and those of the lowest frequencies, depend on the mesh.", "Tunnelling between branches is in the conductivity, and is left out of the shares of the heat and of the medians.", "The grains' walls are taken to scatter every phonon. The values by axis within one grain have the bulk crystal's tunnelling.", "Wavevectors q are in the reciprocal axes of the conventional cell.", "The remaining notes are on the crystal's structure and ground state.", "A real form can lie above another if it is made at high pressure or temperature. DFT can also misrank two forms, as r²SCAN puts rutile above anatase, and hcp Co above bcc.", "r²SCAN binds monovalent Cu in oxides too weakly against divalent Cu and the metal, by about 0.1 eV for each Cu atom in our test against measurement. So it makes Cu₂O unstable against CuO and Cu, though the real one is stable.", "r²SCAN puts Cu's and Ag's filled d levels too high, so such a compound's gap is typically 0.8 to 1.5 eV too narrow, and can close."], "caution": "The crystal's structure or ground state is in some doubt; see the notes after the results.", "structure": {"cell": {"a": 5.65, "b": 5.115, "c": 7.685, "beta": 95.35}, "sites": [["Cu", "4e", 0.2403, 0.2303, 0.0025], ["Nb", "4e", 0.2584, 0.732, 0.2815], ["O", "4e", 0.0527, 0.0646, 0.8079], ["O", "4e", 0.247, 0.6215, 0.0056], ["O", "4e", 0.437, 0.0549, 0.1917]], "relaxed_in": "r²SCAN", "starting_structure": "a measured one from the Crystallography Open Database"}, "values": {"conductivity_W_per_m_K": 3.3, "conductivity_by_axis_W_per_m_K": {"a": 3.8, "b": 3.4, "c": 2.7}, "isotopically_pure_conductivity_W_per_m_K": 3.3, "conductivity_in_100_nm_grains_W_per_m_K": 2.9, "conductivity_by_axis_within_one_100_nm_grain_W_per_m_K": {"a": 3.2, "b": 3.0, "c": 2.4}, "frequency_below_which_heat_is_carried_in_100_nm_grains_cm-1": {"50%": 126, "90%": 285}, "percent_of_heat_by_the_lowest_three_branches_in_100_nm_grains": 37, "lattice_thermal_diffusivity_mm2_per_s": 1.1, "isochoric_heat_capacity_MJ_per_m3_K": 3.0, "heat_carriers": {"median_free_path_nm": 4.1, "median_speed_km_per_s": 2.7, "median_lifetime_ps": 2.2, "percent_of_heat_capacity_that_carries_half_the_heat": 3.2}, "frequency_below_which_heat_is_carried_cm-1": {"50%": 92, "90%": 268}, "percent_of_heat_by_frequency_cm-1": {"0 to 50": 29, "50 to 100": 22, "100 to 150": 14, "150 to 200": 15, "200 to 250": 7, "250 to 300": 5, "300 to 350": 2, "350 to 400": 0, "over 400": 5}, "percent_of_heat_by_branch": {"1": 18, "2": 19, "3": 8, "4": 1, "5": 1, "6": 1, "7 to 60": 52}, "modes_that_carry_the_most_heat": [{"branch": 1, "at": "q = (1/7, 0, 0)", "equivalent_wavevectors": 2, "frequency_cm-1": 27, "speed_km_per_s": 3.2, "lifetime_ps": 41, "percent_of_heat": 3.8}, {"branch": 2, "at": "q = (0, 0, 1/5)", "equivalent_wavevectors": 2, "frequency_cm-1": 26, "speed_km_per_s": 3.1, "lifetime_ps": 36, "percent_of_heat": 3.2}, {"branch": 3, "at": "q = (1/7, 0, 0)", "equivalent_wavevectors": 2, "frequency_cm-1": 52, "speed_km_per_s": 5.3, "lifetime_ps": 10, "percent_of_heat": 2.5}, {"branch": 2, "at": "q = (1/7, 1/9, 0)", "equivalent_wavevectors": 4, "frequency_cm-1": 34, "speed_km_per_s": 2.8, "lifetime_ps": 22, "percent_of_heat": 2.5}, {"branch": 3, "at": "q = (0, 1/9, 0)", "equivalent_wavevectors": 2, "frequency_cm-1": 47, "speed_km_per_s": 6.0, "lifetime_ps": 7.9, "percent_of_heat": 2.0}, {"branch": 2, "at": "q = (0, 1/9, 1/5)", "equivalent_wavevectors": 4, "frequency_cm-1": 36, "speed_km_per_s": 3.0, "lifetime_ps": 14, "percent_of_heat": 1.8}, {"branch": 2, "at": "q = (1/7, 0, 0)", "equivalent_wavevectors": 2, "frequency_cm-1": 30, "speed_km_per_s": 3.4, "lifetime_ps": 15, "percent_of_heat": 1.5}, {"branch": 2, "at": "q = (0, 1/9, 0)", "equivalent_wavevectors": 2, "frequency_cm-1": 26, "speed_km_per_s": 3.5, "lifetime_ps": 16, "percent_of_heat": 1.4}], "heat_capacity_weighted_anharmonic_linewidth_percent_of_frequency": 3.7, "cubic_forces_at_classical_thermal_displacements_percent_of_harmonic": 18, "four_phonon_percent_of_heat_carrying_phonons_scattering": 12, "tunnelling_percent_of_conductivity": 20}, "ground_state": {"method": "r²SCAN", "program": "dft", "energy_above_hull_meV_per_atom": 73, "magnetic_order": "none"}, "notes_on_the_results": {"notes": ["The conductivity would be 12% higher without four-phonon scattering, and 1% lower in the relaxation-time approximation.", "Our own correction for the longest sound waves, which phono3py's mesh samples poorly, gives 10% of the conductivity.", "Tunnelling isn't calculated again for the mean values without four-phonon scattering, with one isotope of each element and in grains, but is held at 0.66 W/(m K).", "By the fitted force constants, the lowest optical mode at Γ is 72 cm⁻¹, with 46% of its kinetic energy on Cu, 42% on Nb and 12% on O; and the lowest mode of the waves that double the cell, at q = (0, 0, 1/2), is 48 cm⁻¹, moving the atoms mostly along b, with 46% of its kinetic energy on Nb, 35% on Cu and 19% on O.", "A separate calculation of its harmonic spectrum, by frozen waves, found no imaginary mode at its own wavevectors.", "The remaining notes are on the crystal's structure and ground state.", "The crystal's relaxation began in space group Pc with 20 atoms in the primitive cell, and ended within 0.03 Å of the higher symmetry of space group P2_1/c.", "Another structure of this formula, a measured one (COD 1530352) in space group C2/m, lies 41 meV per atom below the crystal."]}, "run_times": {"this_property": ["Drawing of randomly displaced supercells: 2 s on 4 vCPUs (Intel Xeon).", "r²SCAN single point, 74 runs: from 14 s (60 atoms, 12 k-points) to 73 s (100 atoms, 12 k-points) on 16 vCPUs (AMD EPYC), summing to 40 min.", "r²SCAN DFPT permittivity and Born charges with their ground state (20 atoms, 96 k-points, further k-points of its own for the field's response): 64 s on 16 vCPUs (AMD EPYC).", "phono3py and FourPhonon, phonon Boltzmann transport with three-phonon scattering and randomly sampled four-phonon processes, after a fit of force constants to given forces (20 atoms, 315 three-phonon q-points): 6.3 min on 16 vCPUs (AMD EPYC).", "Together these used 13 vCPU-hours."]}}